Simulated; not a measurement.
{"formula": "Eu3BiV4O16", "space_group": "C222", "property": "refractive index and optical absorption", "method": {"name": "r²SCAN by independent particles, moved to HSE06's gap, without excitons, local fields, phonons or spin–orbit coupling", "program": "dft", "known_error": "We have no test on magnets, and in our tests on 54 other crystals with direct gaps over 1.2 eV, it missed the refractive index measured below the gap by 3% on average."}, "notes": ["Spin–orbit coupling, which is left out, splits a partly filled f shell, and may change the gap and this spectrum markedly.", "The onsets share the error of HSE06's gap. We have no test on trivalent europium, whose empty 4f level may set the gap, and in our tests on three chalcogenides of divalent europium, whose gaps start from 4f levels, HSE06 was 1 to 1.5 eV narrower than the measured gap.", "Coordinates of k are in the reciprocal axes of the conventional cell.", "The remaining notes are on the crystal's structure and ground state.", "r²SCAN puts Eu's filled 4f levels too high, which narrows the gap of a compound of divalent Eu or closes it, and its volume can be 5% too small. It also binds trivalent Eu too weakly, by about 0.6 eV for each Eu atom beyond its usual error, in our test against measurement.", "Beside the open 4f shell of trivalent Ce, Eu or Yb, the gap in r²SCAN usually opens at the 4f levels, and was 4 to 8 times too narrow in our tests on five oxides.", "r²SCAN can choose the wrong magnetic order, or give one to a crystal that really has none."], "caution": "Some of these results are doubtful; see the notes after them.", "structure": {"cell": {"a": 6.38, "b": 10.285, "c": 10.259}, "sites": [["Eu", "2a", 0, 0, 0], ["Eu", "4k", 0.25, 0.25, 0.2488], ["Bi", "2c", 0.5, 0, 0.5], ["V", "2b", 0, 0.5, 0], ["V", "2d", 0, 0, 0.5], ["V", "4k", 0.25, 0.25, 0.7519], ["O", "8l", 0.0788, 0.3396, 0.6606], ["O", "8l", 0.0783, 0.1598, 0.8422], ["O", "8l", 0.17, 0.0909, 0.4085], ["O", "8l", 0.171, 0.4093, 0.0904]], "relaxed_in": "r²SCAN", "starting_structure": "a guess, made by putting other elements into another crystal's structure, and relaxing or resizing it with learned potentials"}, "values": {"refractive_index_at_long_wavelengths": 2.03, "electronic_permittivity": 4.11, "refractive_index_at_589_nm": 2.09, "refractive_index_at_589_nm_by_polarisation": {"along a": 2.23, "along b": 2.03, "along c": 1.99}, "birefringence_at_long_wavelengths": 0.201, "birefringence_at_589_nm": 0.24, "abbe_number": 19, "onset_of_direct_absorption_at_1_per_μm_eV": 3.01, "onset_above_band_gap_eV": 0.02, "onset_of_direct_absorption_at_10_per_μm_eV": 6.01, "direct_absorption_at_589_nm_per_μm": 0, "efficiency_of_an_ideal_solar_cell_0.5_μm_thick_by_direct_absorption_percent": 4.5}, "ground_state": {"method": "r²SCAN", "program": "dft", "energy_above_hull_meV_per_atom": 0, "magnetic_order": "ferromagnetic", "kind_of_order_is_decided_in_this_method": false}, "notes_on_the_results": {"notes": ["Every transition is moved up by 2.54 eV, which makes the least direct gap 3.01 eV, as in HSE06. That is also its band gap, to within 0.02 eV. The calculated cell is nearly 2 copies of a smaller one, whose bands it folds together, so the least direct gap here may be an indirect gap of that smaller cell.", "The transition across r²SCAN's least direct gap, at a point near k = (0.5, 0, 0.5) in this cell's folded zone, is weak: its Kane energy 2|p|²/m is 0.01 eV, as a mean over polarisations (0.04 along a, 0.00 along b and 0.01 along c). That is summed over the 2 transitions within about 0.03 eV of the lowest. No transition at that point up to 3.0 eV higher has a mean Kane energy of 1 eV.", "The polarisations' onsets lie close together: their spread, from where one reaches 1 per μm to where all do, is 0.02 eV.", "Up to 10 eV, the mean ε₂, smoothed by 0.1 eV, has peaks of 0.92 at 3.4 eV and 4.7 at 7.0 eV.", "Sunlight (AM1.5G) offers 1.9 mA/cm² above the band gap of 2.99 eV, of which a film 500 nm thick on a mirror, with no reflection at its front, absorbs 1.8. With only the radiative loss of a perfect absorber with that gap, a film's efficiency would be 4.5%. That is as uncertain as the absorption near the edge.", "The shift exceeds the gap that it corrects, so the strength of the absorption near the edge is uncertain. Where that absorption is strong, the index is uncertain too, even at long wavelengths. In a magnet one shift for all transitions is crude, and those within an ion's own shell, which colour many such crystals, are missing. With Bi, spin–orbit coupling could lower the edge by anything from almost nothing to about 1.2 eV, and no value from this spectrum is corrected for that. If p, d or f levels of Bi form a band edge, spin–orbit coupling mixes them, which can brighten a weak or forbidden transition, though not one that parity forbids. r²SCAN misplaces the f levels of Eu, so the transitions from or to them are unreliable.", "The remaining notes are on the crystal's structure and ground state.", "Its Eu has a moment of about 6 μB, which marks it as trivalent, or nearly so. The real trivalent ion has no moment in its ground state, since its orbital moment, which is left out here, cancels its spin. r²SCAN also puts its one empty majority-spin 4f level at or just above the Fermi level, which closes any real gap or makes it far too narrow.", "The magnetic order is undecided, since the lowest states are too close to rank with confidence.", "The gap depends on the order: in r²SCAN and on the same k-points, another state, with opposed spins and no net moment, has a gap that is 0.06 eV wider."]}, "run_times": {"this_property": ["HSE06 single point with band energies (24 atoms, 24 k-points, bands at 5 k-points, spin-polarised): 2.4 min on 16 vCPUs (Intel Xeon).", "r²SCAN single point with independent-particle optics (24 atoms, 108 k-points, 245 bands, k·p interpolation between the k-points, spin-polarised): 3.6 min on 16 vCPUs (Intel Xeon).", "r²SCAN single point with independent-particle optics (24 atoms, 108 k-points, 1 k-point for the optics, 84 empty bands, spin-polarised): 3.9 min on 16 vCPUs (Intel Xeon).", "Together these used 2.7 vCPU-hours."]}}